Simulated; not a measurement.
{"formula": "Ca4H6O", "space_group": "P4_2/nmc", "property": "effective masses", "method": {"name": "r²SCAN without spin–orbit coupling or phonons, as the bare bands' conductivity masses, averaged over each edge's carriers at 300 K", "program": "The DFT code and BoltzTraP2 26.3.1", "known_error": "We have no test on bands as narrow as its holes', whose masses depend strongly on the functional, and whose real carriers often hop as small polarons, while in our tests the electrons' masses of 12 semiconductors were 8% off HSE06's."}, "notes": ["A carrier's mass is the harmonic mean over directions.", "The distance to the next band is the least at one k-point, among the states within 0.1 eV of the edge.", "The remaining notes are on the crystal's structure and ground state.", "The gap in r²SCAN is typically 20 to 30% too narrow, by our tests."], "structure": {"origin_choice": 2, "cell": {"a": 7.592, "c": 5.465}, "sites": [["Ca", "8g", 0.25, 0.005, 0.0494], ["O", "2a", 0.75, 0.25, 0.75], ["H", "4d", 0.25, 0.25, 0.3033], ["H", "8f", 0.5338, 0.4662, 0.25]], "relaxed_in": "r²SCAN", "starting_structure": "a calculated one from the Alexandria database"}, "values": {"electron_mass_mₑ": 1.6, "electron_masses_by_direction_mₑ": {"in the ab plane": 1.8, "along c": 1.2}, "electron_density_of_states_mass_mₑ": 1.6, "effective_density_of_conduction_states_at_300_K_per_cm3": 5e+19, "conduction_bottom_at": "Γ", "distance_to_the_next_conduction_band_eV": 0.14, "hole_mass_mₑ": 3.7, "hole_masses_by_direction_mₑ": {"in the ab plane": 5.5, "along c": 2.2}, "hole_density_of_states_mass_mₑ": 9.6, "effective_density_of_valence_states_at_300_K_per_cm3": 7.5e+20, "valence_top_at": "M", "distance_to_the_next_valence_band_eV": 0.0}, "ground_state": {"method": "r²SCAN", "program": "dft", "energy_above_hull_meV_per_atom": 33, "magnetic_order": "none"}, "notes_on_the_results": {"notes": ["The valence band comes within 0.02 eV of its top at Γ too.", "Two bands meet at the valence top, to within 5 meV."]}, "run_times": {"this_property": ["r²SCAN single point with band energies, 6 runs (22 atoms, 45 k-points): from 7 s (bands at 135 k-points) to 21 s (bands at 320 k-points) on 16 vCPUs, summing to 73 s.", "r²SCAN single point with band energies (22 atoms, 45 k-points, bands at 1 k-point): 5 s on 4 vCPUs (Intel Xeon).", "BoltzTraP2, band interpolation and Boltzmann transport (22 atoms, 7 bands, 474 irreducible k-points): 10 s on 4 vCPUs (AMD EPYC).", "Together these used 20 vCPU-minutes."]}}